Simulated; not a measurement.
{"formula": "Ta3W5", "space_group": "Im-3m", "property": "relaxed structure and formation energy", "method": {"name": "r²SCAN", "program": "dft", "known_error": "On alloys and other crystals with few anions or none in our tests, it missed measured formation enthalpies by 0.05 eV per atom and volumes by 1.5% on average. Its competing phases and elements may have used any of our builds. Put on one zero, their energies agreed within 0.13 meV per atom in nine of ten, but about one magnetic run in fifty ended in another state."}, "notes": ["A learned potential took the relaxation's first steps, and DFT finished it. No distortion of lower symmetry was looked for, except any that an order of spins or orbitals brings, so the crystal may be unstable against one.", "The values with spin–orbit coupling rest on a further run, with no atom moved. All the others leave it out.", "The hull is built from a list of measured and predicted phases of these elements, in the same method. Most of those were relaxed by a learned potential and then loosely by DFT, which in a few left the potential's cell as it was.", "In our tests the cohesive energies of 22 transition metals missed by 0.4 eV per atom on average, and a compound carries its elements' errors in proportion.", "The states at the Fermi level are averaged over about 0.1 eV.", "A label such as W1 counts that element's sites, in the structure's order.", "The formation energy is relative to bcc Ta and bcc W."], "caution": "Some of these results are doubtful; see the notes after them.", "values": {"formation_energy_eV_per_atom": -0.101, "energy_above_hull_meV_per_atom": 17, "cohesive_energy_eV_per_atom": 8.06, "band_gap_eV": 0.0, "states_at_fermi_level_per_eV_per_atom": 0.45, "unenhanced_sommerfeld_coefficient_mJ_per_K2_per_mol_of_atoms": 1.07, "density_g_per_cm3": 18.36, "volume_Å3_per_atom": 16.53, "magnetic_order": "none", "formation_energy_with_spin_orbit_eV_per_atom": -0.1, "band_gap_with_spin_orbit_eV": 0.0, "states_at_fermi_level_with_spin_orbit_per_eV_per_atom": 0.44, "dimensions_of_bonding": 3, "is_polar": false, "nearest_neighbours_Å": {"Ta–W": 2.78, "W–W": 2.78}, "neighbours": {"Ta": "10 W (8 at 2.78 and 2 at 3.21 Å) and 4 Ta at 3.21 Å", "W1": "8 W at 2.78 Å and 6 Ta at 3.21 Å", "W2": "6 Ta at 2.78 Å and 8 W (2 at 2.78 and 6 at 3.21 Å)"}, "lowest_mixture_of_other_formulas": [{"formula": "Ta2W3", "space_group": "I4/mmm", "share_of_atoms": 0.625, "formation_energy_eV_per_atom": -0.117, "structure_is_from": "our own calculations"}, {"formula": "TaW2", "space_group": "I4/mmm", "share_of_atoms": 0.375, "formation_energy_eV_per_atom": -0.119, "structure_is_from": "OQMD"}], "energy_above_that_mixture_meV_per_atom": 17}, "structure": {"cell": {"a": 6.419}, "sites": [["Ta", "6b", 0, 0.5, 0.5], ["W", "2a", 0, 0, 0], ["W", "8c", 0.25, 0.25, 0.25]], "relaxed_in": "r²SCAN", "before_relaxation": {"source": "a calculated one from the Alexandria database", "space_group": "Im-3m", "cell": {"a": 6.444}, "sites": [["Ta", "6b", 0, 0.5, 0.5], ["W", "2a", 0, 0, 0], ["W", "8c", 0.25, 0.25, 0.25]]}}, "notes_on_the_results": {"notes": ["Another structure of this formula, one built by analogy with a form of Ta₃Nb₅, in space group P4/mmm, lies 17 meV per atom below the crystal. That structure has a formation energy of −0.118 eV per atom and 16.6 Å³ per atom, and is listed with 8 atoms in its primitive cell. On its own mesh of k-points, that structure's gap is zero in r²SCAN.", "The relaxed crystal is itself among the listed phases, one from Alexandria.", "No lower state came from starting with parallel spins."]}, "run_times": {"relaxation_and_ground_state": ["The learned potential PET-MAD, first guess at the structure, which DFT may not use (8 atoms): 13 s on 4 vCPUs (AMD EPYC).", "r²SCAN single point, 5 runs (8 atoms): from 3 s (7×7×7 k-mesh, light settings) to 11 s (7×7×7 k-mesh, spin-polarised, light settings) on 4 vCPUs, summing to 36 s.", "r²SCAN relaxation (8 atoms, 7×7×7 k-mesh, 6 steps): 19 s on 4 vCPUs (Intel Xeon Platinum 8124M).", "r²SCAN single point with band energies (8 atoms, 7×7×7 k-mesh, bands at 72 k-points): 7 s on 4 vCPUs (Intel Xeon 6975P-C).", "r²SCAN single point with density of states (8 atoms, 6×6×6 k-mesh, 12×12×12 k-mesh for the density of states): 19 s on 4 vCPUs (Intel Xeon Platinum 8259CL).", "r²SCAN+SOC single point with density of states (8 atoms, 6×6×6 k-mesh, 12×12×12 k-mesh for the density of states): 30 s on 4 vCPUs (Intel Xeon Platinum 8488C).", "Together these used 8.3 vCPU-minutes."]}}